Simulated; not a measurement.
{"formula": "Ba4MgAu3", "space_group": "Pmm2", "property": "Bader charges", "method": {"name": "r²SCAN, with Bader's analysis of the density", "program": "our DFT code", "known_error": "In our tests on over 100 crystals, our DFT code's and VASP's mean charges of an element differed by 0.01 e in the median, and by about 0.3 e at most, in perchlorates, where our DFT code's match a calculation with all the electrons."}, "notes": ["Sites are numbered by element in the order of the structure's list, and are given only where an element's atoms differ by 0.05 e or more.", "A Bader charge is not an oxidation state: in a salt it's usually smaller, and in an alloy it also counts how the atoms share the space.", "Our own script averages the atoms' charges, and gives any maximum of the density on a bond between two like atoms of a non-metal or metalloid to those atoms.", "Electrons between the atoms, as in an electride, count as an atom's unless the density has a maximum there.", "The values leave out spin–orbit coupling."], "values": {"mean_charges_e": {"Ba": 1.11, "Mg": 0.14, "Au": -1.52}, "charges_of_unlike_sites_e": {"Ba1": 1.14, "Ba2": 1.17, "Ba3": 1.12, "Ba4": 0.99, "Au1": -2.08, "Au2": -1.25, "Au3": -1.23}, "mean_basin_volumes_Å3": {"Ba": 33.4, "Mg": 29.2, "Au": 42.0}}, "structure": {"cell": {"a": 4.634, "b": 4.89, "c": 12.742}, "sites": [["Ba", "1a", 0, 0, 0], ["Ba", "1b", 0, 0.5, 0.2528], ["Ba", "1c", 0.5, 0, 0.4704], ["Ba", "1d", 0.5, 0.5, 0.7747], ["Mg", "1a", 0, 0, 0.6788], ["Au", "1b", 0, 0.5, 0.5685], ["Au", "1c", 0.5, 0, 0.2015], ["Au", "1d", 0.5, 0.5, 0.0509]], "relaxed_in": "r²SCAN", "starting_structure": "a calculated one from the Alexandria database"}, "ground_state": {"method": "r²SCAN", "program": "our DFT code", "energy_above_hull_meV_per_atom": 46, "magnetic_order": "none"}, "run_times": {"this_property": ["Our DFT code, r²SCAN single point with Bader charges (8 atoms, 324 k-points): 30 s on 4 vCPUs (AMD EPYC)."]}}